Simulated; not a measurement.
{"formula": "Ba3YFe2O9", "space_group": "P3m1", "property": "band gap and magnetic moments under pressure", "method": {"name": "r²SCAN+U (U = 2.5 eV on Fe), from cells of slightly less and more volume with the shape and atoms relaxed, at 0 K", "program": "dft", "known_error": "In our tests of r²SCAN on nine mostly stiff crystals without moments, the gap's dE/d ln V was on average 1.0 eV from the measured one and its dE/dP 7 meV per GPa, though a soft crystal's error per GPa can be many times that, and those tests say nothing of a magnet's slopes."}, "notes": ["The remaining notes are on the crystal's structure and ground state.", "In our tests on oxides, the gap in r²SCAN with a U missed measured ones by 0.5 eV on average, and was about as often too wide as too narrow.", "r²SCAN+U can choose the wrong magnetic order, or give one to a crystal that really has none."], "caution": "Some of these results are doubtful; see the notes after them.", "structure": {"cell": {"a": 5.823, "c": 14.363}, "sites": [["Ba", "1a", 0, 0, 0], ["Ba", "1a", 0, 0, 0.4993], ["Ba", "1b", "1/3", "2/3", 0.1521], ["Ba", "1b", "1/3", "2/3", 0.8541], ["Ba", "1c", "2/3", "1/3", 0.3392], ["Ba", "1c", "2/3", "1/3", 0.6631], ["Y", "1a", 0, 0, 0.2484], ["Y", "1a", 0, 0, 0.7503], ["Fe", "1b", "1/3", "2/3", 0.4088], ["Fe", "1b", "1/3", "2/3", 0.5896], ["Fe", "1c", "2/3", "1/3", 0.0915], ["Fe", "1c", "2/3", "1/3", 0.9061], ["O", "3d", 0.1799, 0.8201, 0.3427], ["O", "3d", 0.1803, 0.8197, 0.6552], ["O", "3d", 0.4757, 0.5243, 0.4979], ["O", "3d", 0.52, 0.48, 0.0117], ["O", "3d", 0.8195, 0.1805, 0.1662], ["O", "3d", 0.8279, 0.1721, 0.8368]], "relaxed_in": "r²SCAN+U (U = 2.5 eV on Fe)", "starting_structure": "a guess, made by putting other elements into another crystal's structure, and relaxing or resizing it with learned potentials"}, "values": {"gap_slope_with_pressure_meV_per_GPa": -6.8, "gap_slope_with_log_volume_eV": 0.8, "least_direct_gap_slope_with_log_volume_eV": null, "log_moment_slope_with_log_volume": 0.52, "hydrostatic_bulk_modulus_GPa": 119}, "ground_state": {"method": "r²SCAN+U", "program": "dft", "energy_above_hull_meV_per_atom": 8, "band_gap_eV": 0.5, "magnetic_order": "ferrimagnetic", "kind_of_order_is_decided_in_this_method": false}, "notes_on_the_results": {"notes": ["With 2% less and more volume (steps of 0.02 in ln V), and the shape and atoms relaxed, in the same magnetic order, the pressure changes by +2.48 and −2.26 GPa, which is a bulk modulus of 119 GPa. Each 1% of volume changes a by 0.34% and c by 0.32%.", "The r²SCAN+U gap changes by −15 meV when squeezed and by +17 meV when stretched, so dE/d ln V is 0.80 eV and dE/dP is −6.8 meV per GPa.", "The least direct gap changes by −30 meV when squeezed and by +3 meV when stretched. Those make no single slope. The squeezed side alone gives a dE/d ln V of 1.48 eV and the stretched side 0.14, and neither counts as a result.", "The integral of the spin density's size, which is 0.52 μB per atom, changes by −1.02% when squeezed and by +1.05% when stretched, so d ln m/d ln V is 0.52. The net moment doesn't change.", "A slope of under 1 eV in the volume is within the method's error, so even its sign is unsure.", "The remaining notes are on the crystal's structure and ground state.", "The crystal's relaxation began in space group P6_3/mmc with 30 atoms in the primitive cell, and didn't keep that symmetry.", "Another structure of this formula, one built by analogy with a form of Ba₃YRu₂O₉, in space group Cmc2_1, lies 6 meV per atom below the crystal.", "The magnetic order is undecided, since the states that were compared may fill their orbitals differently.", "Against the structure on which the magnetic orders were first compared, the lowest one's relaxation shifts atoms by up to 0.15 Å."]}, "run_times": {"this_property": ["r²SCAN+U relaxation in a fixed cell, 5 runs (30 atoms, 144 k-points, spin-polarised): from 2.4 min (5 steps) to 4.0 min (9 steps) on 16 vCPUs (Intel Xeon), summing to 15 min.", "r²SCAN+U single point with band energies, 3 runs (30 atoms, 144 k-points, bands at 23 k-points, spin-polarised): 35 to 85 s each on 16 vCPUs, summing to 2.8 min.", "Together these used 4.8 vCPU-hours."]}}